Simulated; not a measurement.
{"formula": "LaGaSn2", "space_group": "P4/mmm", "property": "orbital make-up of the electronic states", "method": {"name": "r²SCAN, with Löwdin's projections of the states", "program": "our DFT code", "known_error": "In our tests on 61 crystals, our DFT code and VASP agreed within 0.05 eV on a centre and 1 point on a share nine times in ten, but another choice of orbitals often changes a share by 10 to 60% of itself, and typically moves a centre by 0.1 eV, or by 0.3 for an early metal's d and 0.7 for a metal's p."}, "notes": ["Our DFT code projects the states on free atoms' orbitals, made orthogonal by Löwdin's method, and our own script averages over energy, so counts and shares are approximate.", "A shell's centre is the mean energy of the middle 80% of its filled states, over all its element's atoms, and its marks are the means around their 10% and 90% points. Its count includes its share of the bonds, so a formally empty shell has one too.", "Energies are from the Fermi level, and states are counted down to −12 eV, or −17 for La 5d, Ga 4s, Ga 4p, Sn 5s and Sn 5p. A shell may have gaps between its marks, so its centre is a mean and needn't be a level. Weight in a distant band can pull a mark far out, and the centre too.", "Densities of states are of both spins, and are converged to about 5%, except beside narrow peaks and in dips. Those at the Fermi level are averaged over about 0.1 eV, so beside a steep edge they take in its tail.", "The rest of the states lies in shells that aren't named, such as most elements' outer s, or in no orbital, as between the atoms. Most metals' empty p shells aren't projected on, so their neighbours' counts and shares take in part of that weight.", "The d shell of La is wide enough to take in part of the neighbours' states, so its weight in the filled states and at the Fermi level can be too high.", "The f shell of La is empty in the free atom, so its count is mixed in from other states, and its weight in the filled states and at the Fermi level depends much on the projection.", "These states are calculated without spin–orbit coupling, which would split Sn 5p.", "The remaining notes are on the crystal's structure and ground state.", "r²SCAN puts grey tin, the reference for Sn, about 0.1 eV per atom too far below white tin, the metal (against the real difference in Mehl et al., arXiv:2010.07168). So a metal's formation energy can be about 0.1 eV too high for each Sn atom, as our fit to measured intermetallics also finds, with a wide scatter. That changes its energy above the hull only where elemental Sn is a competing phase."], "values": {"filled_shells": {"La 5d": {"electrons_per_atom": 2.4, "centre_eV": -2.71, "lower_mark_eV": -7.0, "upper_mark_eV": -0.6}, "La 4f": {"electrons_per_atom": 0.2, "centre_eV": -1.27, "lower_mark_eV": -4.5, "upper_mark_eV": -0.2}, "Ga 4s": {"electrons_per_atom": 1.4, "centre_eV": -5.38, "lower_mark_eV": -7.8, "upper_mark_eV": -1.4}, "Ga 4p": {"electrons_per_atom": 1.7, "centre_eV": -2.65, "lower_mark_eV": -7.8, "upper_mark_eV": -0.6}, "Sn 5s": {"electrons_per_atom": 1.4, "centre_eV": -7.01, "lower_mark_eV": -9.2, "upper_mark_eV": -3.0}, "Sn 5p": {"electrons_per_atom": 2.4, "centre_eV": -2.61, "lower_mark_eV": -6.9, "upper_mark_eV": -0.6}}, "states_at_the_fermi_level_per_eV_per_atom": 0.36, "mean_states_per_eV_per_atom_in_ranges_from_the_fermi_level": {"−1.5 to 0 eV": 0.51, "−0.3 to 0 eV": 0.39, "0 to 0.3 eV": 0.3, "0 to 1.5 eV": 0.56}, "shares_at_the_fermi_level_percent": {"Sn 5p": 43, "La 5d": 22, "Ga 4p": 14, "La 4f": 9, "Sn 5s": 6, "Ga 4s": 3, "the rest": 4}, "states_at_the_fermi_level_per_eV_per_atom_of_its_element": {"La 5d": 0.31, "La 4f": 0.13, "Ga 4s": 0.047, "Ga 4p": 0.2, "Sn 5s": 0.044, "Sn 5p": 0.31}}, "structure": {"cell": {"a": 4.616, "c": 4.845}, "sites": [["La", "1a", 0, 0, 0], ["Ga", "1c", 0.5, 0.5, 0], ["Sn", "2e", 0, 0.5, 0.5]], "relaxed_in": "r²SCAN", "starting_structure": "a calculated one from the Alexandria database"}, "ground_state": {"method": "r²SCAN", "program": "our DFT code", "energy_above_hull_meV_per_atom": 53, "magnetic_order": "none"}, "notes_on_the_results": {"notes": ["Within 1.5 eV of the Fermi level the density of states, per eV and atom and averaged over about 0.1 eV, is highest (0.85) at +1.15 eV. Within 1.5 eV of the Fermi level it is lowest (0.29) at +0.20 eV."]}, "run_times": {"this_property": ["Our DFT code, r²SCAN single point with density of states (4 atoms, 8×8×8 k-mesh, 14×14×14 k-mesh for the density of states): 30 s on 4 vCPUs (AMD EPYC)."]}}